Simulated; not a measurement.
{"formula": "K2ReF6", "space_group": "P4_2/mnm", "property": "effective masses", "method": {"name": "r²SCAN without spin–orbit coupling or phonons, as the bare bands' conductivity masses, averaged over each edge's carriers at 300 K", "program": "The DFT code and BoltzTraP2 26.3.1"}, "notes": ["A carrier's mass is the harmonic mean over directions.", "The distance to the next band is the least at one k-point, among the states within 0.1 eV of the edge.", "A density-of-states mass is that of one band with both spins which would hold as many carriers.", "Spin–orbit coupling on its heavy atoms can change the masses markedly.", "The moments are held in their order, which a real crystal may have lost at 300 K. Another order, even of nearly the same energy, can halve or double a heavy mass.", "Values are capped at 50 mₑ. A heavier mass is only rough, and the interpolation's noise can make it far too light.", "The remaining notes are on the crystal's structure and ground state.", "With spin–orbit coupling a gap in r²SCAN is usually too narrow, so it needn't be nearer the real one than the gap without.", "The magnetic orders were compared without spin–orbit coupling, which is strong on Re, and can change which is lowest.", "r²SCAN can choose the wrong magnetic order, or give one to a crystal that really has none."], "caution": "Some of these results are doubtful; see the notes after them.", "values": {"electron_mass_mₑ": "over 50", "electron_masses_by_direction_mₑ": {"in the ab plane": "over 50", "along c": "over 50"}, "electron_density_of_states_mass_mₑ": 30, "effective_density_of_conduction_states_at_300_K_per_cm3": 4e+21, "conduction_bottom_at": "Γ", "distance_to_the_next_conduction_band_of_its_spin_eV": 0.0, "distance_to_the_conduction_bottom_of_the_other_spin_eV": 1.04, "hole_mass_mₑ": "over 50", "hole_masses_by_direction_mₑ": {"in the ab plane": 38, "along c": "over 50"}, "hole_density_of_states_mass_mₑ": 17, "effective_density_of_valence_states_at_300_K_per_cm3": 1.8e+21, "valence_top_at": "Γ", "distance_to_the_next_valence_band_of_its_spin_eV": 0.0, "distance_to_the_valence_top_of_the_other_spin_eV": "over 3"}, "structure": {"cell": {"a": 5.499, "c": 11.196}, "sites": [["K", "4e", 0, 0, 0.3372], ["Re", "2a", 0, 0, 0], ["F", "4f", 0.2524, 0.2524, 0], ["F", "8j", 0.3288, 0.3288, 0.3709]], "relaxed_in": "r²SCAN", "starting_structure": "a calculated one from the Open Quantum Materials Database"}, "ground_state": {"method": "r²SCAN", "program": "dft", "energy_above_hull_meV_per_atom": 31, "magnetic_order": "ferromagnetic", "kind_of_order_is_decided_in_this_method": false}, "notes_on_the_results": {"notes": ["Electrons, whose edge lies at Γ: 270 mₑ in the ab plane and 390 along c, with a harmonic mean of 300. Their density-of-states mass, that of one band with both spins which would hold as many carriers as all their valleys do, is 29.5 mₑ. Two bands of one spin meet at the edge, to within 5 meV. The other spin's edge lies about 1.04 eV higher.", "Holes, whose edge lies at Γ: 38.0 mₑ in the ab plane and 440 along c, with a harmonic mean of 55. Their density-of-states mass, that of one band with both spins which would hold as many carriers as all their valleys do, is 17.1 mₑ. Two bands of one spin meet at the edge, to within 5 meV. The other spin's edge lies about 3.82 eV lower.", "The remaining notes are on the crystal's structure and ground state.", "The crystal lies 31 meV per atom above another structure of this formula, a measured one (COD 2106284) in space group P-3m1.", "The magnetic order is undecided, since the lowest states are too close to rank with confidence.", "Without a U, the gap in r²SCAN of a compound with moments on an open d shell can be several times too narrow."], "on_the_method": {"known_error": "We have no test on magnets or on bands as narrow as its electrons' and holes', whose masses depend strongly on the functional, and whose real carriers often hop as small polarons."}}, "run_times": {"this_property": ["r²SCAN single point with band energies, 4 runs (18 atoms, 128 k-points, spin-polarised): from 8 s (bands at 30 k-points) to 73 s (bands at 320 k-points) on 16 vCPUs, summing to 2.5 min.", "BoltzTraP2, band interpolation and Boltzmann transport (18 atoms, 12 bands, 30 irreducible k-points): 5 s on 4 vCPUs (Intel Xeon).", "Together these used 41 vCPU-minutes."]}}